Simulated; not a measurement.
{"formula": "Cu3TaSe4", "space_group": "P-43m", "property": "Seebeck coefficient against doping and temperature", "of": {"carriers": "holes"}, "method": {"name": "Boltzmann equation at a constant relaxation time, on r²SCAN's bands with spin–orbit coupling", "program": "The DFT code and BoltzTraP2 26.3.1"}, "notes": ["BoltzTraP2 interpolated the bands from 88 k-points that symmetry leaves distinct, and misses further points near the edges by about 1 meV.", "Each mass is that of one parabolic band with as many holes and the same conductivity or Seebeck coefficient.", "While one sign of carrier conducts, the coefficient depends on how the relaxation time changes with energy, and not on its length. The second set of values has scattering in proportion to the density of states, which in doped crystals missed measurements by more, nearly always falling short, and sometimes had the wrong sign.", "Doping only moves the Fermi level in the static crystal's bands, which is crude at 10²¹ per cm³. Phonon drag and polarons are left out, and whether the crystal can be so doped or so heated isn't calculated.", "The remaining notes are on the crystal's structure and ground state.", "r²SCAN puts Cu's and Ag's filled d levels too high, so such a compound's gap is typically 0.6 to 1.1 eV too narrow, and can close."], "caution": "Some of these results are doubtful; see the notes after them.", "structure": {"cell": {"a": 5.669}, "sites": [["Cu", "3c", 0, 0.5, 0.5], ["Ta", "1b", 0.5, 0.5, 0.5], ["Se", "4e", 0.2513, 0.2513, 0.2513]], "relaxed_in": "r²SCAN", "starting_structure": "a calculated one from the Materials Project"}, "values": {"net_doping_per_cm3": [1e+18, 1e+19, 1e+20, 1e+21], "seebeck_coefficient_microvolt_per_K": {"300 K": [557, 362, 184, 66], "600 K": [673, 476, 284, 125], "900 K": [743, 545, 349, 172]}, "seebeck_coefficient_with_scattering_by_density_of_states_microvolt_per_K": {"300 K": [475, 281, 116, 15], "600 K": [586, 388, 199, 45], "900 K": [653, 455, 260, 85]}, "conductivity_over_relaxation_time_1e18_per_ohm_m_s": {"300 K": [0.033, 0.33, 3.2, 27], "600 K": [0.029, 0.29, 2.8, 23], "900 K": [0.022, 0.22, 2.2, 19]}, "undoped_seebeck_coefficient_microvolt_per_K": {"900 K": 128}, "undoped_seebeck_coefficient_with_scattering_by_density_of_states_microvolt_per_K": {"900 K": 310}, "undoped_conductivity_over_relaxation_time_1e18_per_ohm_m_s": {"900 K": 0.00027}, "undoped_carriers_of_each_sign_per_cm3": {"900 K": 6700000000000000.0}, "fermi_level_below_the_valence_band_top_eV": {"300 K": [-0.1, -0.04, 0.04, 0.18], "600 K": [-0.26, -0.14, -0.02, 0.15], "900 K": [-0.47, -0.29, -0.11, 0.1]}, "conductivity_mass_in_electron_masses": {"300 K": [0.84, 0.85, 0.87, 1.0], "600 K": [0.98, 0.98, 1.0, 1.2], "900 K": [1.3, 1.3, 1.3, 1.5]}, "seebeck_mass_in_electron_masses": {"300 K": [1.6, 1.7, 1.8, 2.2], "600 K": [2.0, 2.0, 2.1, 2.4], "900 K": [2.3, 2.3, 2.3, 2.5]}, "highest_power_factor_over_relaxation_time_1e10_W_per_m_K2_s": {"300 K": 13, "600 K": 36, "900 K": 55}, "doping_at_that_power_factor_per_cm3": {"300 K": 3e+20, "600 K": 8e+20, "900 K": 1e+21}, "seebeck_coefficient_at_that_power_factor_microvolt_per_K": {"300 K": 113, "600 K": 138, "900 K": 172}, "gap_of_these_bands_eV": 1.75}, "ground_state": {"method": "r²SCAN", "program": "dft", "energy_above_hull_meV_per_atom": 0, "magnetic_order": "none"}, "notes_on_the_results": {"notes": ["The bands have a gap of 1.75 eV, against a gap of 1.78 eV without spin–orbit coupling.", "Within 0.3 eV of their top, the valence bands have maxima at R (one valley, shared by 2 bands), at R (one valley, 0.05 eV lower) and at Γ (one valley, 0.28 eV lower). Valleys with a barrier of under 15 meV between them count as one.", "The undoped values hang on the gap, and the coefficient above all on the assumption that electrons and holes have the same relaxation time. At 900 K they hold only for a perfect crystal, since a real one's defects can outnumber so few carriers. At 900 K the coefficient can be tens of μV/K off, since the sums count no state over 18 kT from the Fermi level. At 300 and 600 K the gap is too wide for the sums to give them.", "The highest power factor is sought among the dopings of 10¹⁷ to 10²¹ per cm³ that give the coefficient the carriers' own sign, and leave the Fermi level within 0.5 eV of the gap. At 900 K it is still rising at one of those limits."], "on_the_method": {"known_error": "In our only tests with gaps over 1 eV in r²SCAN, on three oxides and TiCoSb, whose gaps reach 2.2 eV, it fell short of all 14 measured coefficients, typically by a third."}}, "run_times": {"this_property": ["r²SCAN+SOC single point with band energies (8 atoms, 54 k-points, bands at 19 k-points): 29 s on 4 vCPUs (AMD EPYC).", "r²SCAN+SOC single point with band energies, 2 runs (8 atoms, 54 k-points): 15 s (bands at 25 k-points) and 36 s (bands at 84 k-points) on 16 vCPUs (AMD EPYC).", "BoltzTraP2, band interpolation and Boltzmann transport (8 atoms, 20 bands, 88 irreducible k-points): 7 s on 4 vCPUs (Intel Xeon).", "BoltzTraP2, band interpolation and search for valleys (8 atoms, 20 bands, 88 irreducible k-points): 3 s on 4 vCPUs (Intel Xeon).", "Together these used 16 vCPU-minutes."]}}